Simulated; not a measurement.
{"property": "adsorption energy", "adsorbate": "SiMe4", "adsorbate_name": "tetramethylsilane", "adsorbate_formula": "C4H12Si", "surface": "bare C54-TiSi₂(001)", "series": ["Adsorption of trimethylsilyl compounds, Me3SiX, on bare C54-TiSi₂(001), changing the group X", "Adsorption of the methylchlorosilanes on bare C54-TiSi₂(001), changing the number of Cl", "Adsorption of the methylsilanes on bare C54-TiSi₂(001), changing the number of methyl groups", "Adsorption of the compounds SiX4 on bare C54-TiSi₂(001), changing the ligands", "Adsorption of SiMe4 on bare silicides and aluminides, changing the compound"], "definition": "The energy of the slab with one adsorbate, less those of the relaxed clean slab and the free adsorbate, so that a negative one means binding. It has no zero-point, thermal or spin–orbit term.", "method": "Plane-wave PAW DFT, with a dipole correction and Gaussian smearing of 0.2 eV, extrapolated to none. r²SCAN+rVV10 relaxed the slabs at a cutoff of 570 eV with a shifted 2×2 mesh, and their energies are single points with a Γ-centred 3×3 mesh. rev-vdW-DF2, vdW-DF2 and optB88-vdW each relaxed the lowest structure and its references again, with no search of its own (so a looser form may be lower in it) and with the slab scaled to its own lattice, at 510 eV (570 for vdW-DF2 and optB88-vdW). The free adsorbate is in a box, at Γ with 0.01 eV of smearing, relaxed from a conformer that the learned potential OrbMol chose. The DFT code's cutoffs are the middle of a smooth edge, and its single points have its search for lower electronic states. The slab's runs have no spin.", "slab": "The slab was cut from the bulk crystal, with 4 atomic layers. The lowest 2 are held at the bulk's places. Its cell has 32 Ti and 64 Si, and one adsorbate on one side, which is 0.64 per nm².", "search": "The learned potential PET-MAD with D3 and another learned potential proposed poses from 240 starts and 48 further moves. DFT took a few steps in 10 trials, and went on to relax 4. The search was for the whole molecule, and didn't look for its reactions, whose products may lie much lower. Starts were put in contact, so a barrier may lie between the gas and a structure here.", "known_errors": "This sort of face wasn't checked against measurements. On others r²SCAN+rVV10 mostly bound small adsorbates too strongly, with mean errors of 23% for atoms, radicals and CO on bare metals, 31% for other molecules there and 41% on bare conducting compounds. Against the RPA on its own structures, on Cu, Ru, Mo and TiN, r²SCAN+rVV10 bound molecules more strongly by 0.42 eV on average (44%, in 38 cases), and atoms and radicals by 0.45 eV (12%, in 17). rev-vdW-DF2 did so by 21% and 13%. In 70 random cases, two searches that were at least as thorough as this one differed by over 0.05 eV in five (by up to 1.2 eV, or about 50%), and in a sixth only one of them found a minimum with the molecule whole. So a lower structure is missed in a few per cent or more. In 25 cases, 1.3 to 2 times the area moved the energy by 0.02 eV on average (1%), and 0.19 at most. On ten metallic faces two more held layers moved CO's and O's energies by 0.06 eV on average (2%), and by 0.13 at most.", "notes": ["This four-layer slab takes a slight (2×1) distortion, which is calculated and not a measured one.", "The energies here count from a higher, metastable form."], "adsorption_energy_eV": {"r²SCAN+rVV10": -0.71, "rev-vdW-DF2": -0.66, "vdW-DF2": null, "optB88-vdW": -0.73}, "why_null": {"vdW-DF2": "The slab doesn't keep its form in that functional, where atoms of the clean one moved by up to 1.0 Å."}, "agreement": "The 3 functionals agree on the sign. They span 0.07 eV, or 10% of r²SCAN+rVV10's value.", "log10_of_the_desorption_rate_per_s": {"about": "Only an estimate, which takes the binding energy for the barrier. Its prefactor of 1e16 per second is assumed, and could be off by two or three powers of ten. Each 0.1 eV of error in the energy is about another, and r²SCAN+rVV10 mostly binds too strongly, so the true rate is probably higher, and may lie outside the range. A reaction may come first.", "150 °C": {"r²SCAN+rVV10": 8, "range_over_the_functionals": [7, 8]}, "300 °C": {"r²SCAN+rVV10": 10, "range_over_the_functionals": [10, 10]}}, "in_r²SCAN+rVV10": {"geometry": {"about": "A bond here is a distance within 0.4 Å of the sum of two covalent radii, or 0.3 Å with H, and a partial one within about 0.7 Å.", "binding": "Its H is near enough to the surface's Ti for a long or partial bond.", "bonds_to_the_surface": {"adsorbate H (which had bonds to 1 C) to surface Ti": {"ang": [2.4], "bond_index_ICOBI": [0.03]}}, "height_of_its_lowest_C_over_the_outermost_Si_and_Ti_ang": 2.81, "its_most_changed_bonds_free_and_adsorbed_ang": {"Si–C": [[1.872, 1.888], [1.873, 1.888], [1.873, 1.867], [1.873, 1.867]], "C–H": [[1.092, 1.102], [1.092, 1.102], [1.092, 1.1], [1.093, 1.1]]}, "largest_move_in_the_slab_but_for_H_ang": {"Si": 0.08}, "shortest_distance_to_its_periodic_images_ang": 7.97}, "parts_of_the_energy_eV": {"straining_the_slab": 0.07, "straining_the_adsorbate": 0.05, "joining_the_two_in_those_shapes": -0.83}, "rVV10's_term_within_the_whole_eV": -0.38, "bader_charges_e": {"net_on_the_adsorbate's_atoms": -0.08, "at_its_closest_bonds_before_and_after": {"adsorbate H (which had bonds to 1 C)": [0.0, -0.02], "surface Ti": [1.23, 1.26]}}, "dipole_of_the_free_adsorbate_debye": 0.0, "work_function_clean_and_covered_eV": [3.84, 3.39], "d_band_centre_of_the_clean_site_from_the_fermi_level_eV": {"Ti": 0.96}, "other_relaxed_structures": [{"binding": "1 of its C is bonded to 1 Ti of the surface.", "closest_bonds": ["adsorbate C (which had bonds to 3 H and 1 Si) to surface Ti, 2.68 Å"], "energy_from_the_same_zero_eV": -0.63}], "structure": {"about": "In Å, from the slab's nearest atom, with z along the outward normal.", "cell_ang": [[12.547, 0.0, 0.0], [-1.763, 12.492, 0.0], [0.0, 0.0, 27.0]], "adsorbate": ["Si 2.14 0.84 3.82", "C 0.69 0.23 2.78", "H -0.15 -0.07 3.42", "H 0.98 -0.65 2.19", "H 0.33 1.05 2.14", "C 2.71 -0.57 4.90", "H 3.05 -1.42 4.29", "H 3.54 -0.27 5.55", "H 1.90 -0.93 5.54", "C 3.61 1.40 2.78", "H 3.96 0.56 2.15", "H 4.45 1.70 3.42", "H 3.33 2.28 2.17", "C 1.56 2.30 4.83", "H 0.72 2.02 5.48", "H 1.23 3.11 4.18", "H 2.36 2.68 5.47"], "nearest_atoms_of_the_slab": ["Ti 0.00 0.00 0.00", "Ti 4.30 1.62 0.00", "Si 1.62 2.38 -0.12", "Si 2.67 -0.76 -0.12", "Si -0.90 2.45 -0.06", "Si 5.20 -0.83 -0.06", "Si 3.47 4.33 0.03", "Si 0.83 -2.71 0.03", "Si -2.76 0.43 0.02", "Si 7.06 1.19 0.02", "Si 6.21 3.55 0.02", "Si -1.91 -1.93 0.02"]}}, "as_the_other_functionals_relaxed_it": {"rev-vdW-DF2": {"lattice_longer_by_percent": 0.6, "distance_from_its_H_to_Ti_ang": 2.4}, "optB88-vdW": {"lattice_longer_by_percent": 1.0, "distance_from_its_H_to_Ti_ang": 2.46}}, "orbital_levels_from_the_vacuum_eV": {"about": "An empty level within 1.2 eV of the vacuum is left out.", "r²SCAN+rVV10": {"free_adsorbate": {"highest_filled": -7.26}}}, "runs_below": "They are those on the slab with its adsorbate, and any that ran out of memory. The references' had like inputs, and are left out with their warnings. The first steps were stopped after six on purpose, which the DFT code can call a failure.", "run_times": ["relaxations with a learned potential, and not DFT (113 atoms): 29 s on one shared H100.", "search for poses with the learned potential PET-MAD-S 1.6.0 and D3 (113 atoms): 1,905 s on 16 vCPUs (AMD EPYC).", "r²SCAN+rVV10 first steps from several poses in the DFT code, 3 runs (113 atoms): 859 to 1,095 s each on 8 vCPUs (AMD EPYC, Intel Xeon).", "r²SCAN+rVV10 relaxation, 3 runs (113 atoms): 477 to 959 s each on 8 vCPUs (AMD EPYC).", "r²SCAN+rVV10 single point, 2 runs (113 atoms): 220 to 645 s each on 16 vCPUs (AMD EPYC, Intel Xeon).", "rev-vdW-DF2 relaxation (113 atoms): 156 s on 8 vCPUs (AMD EPYC).", "rev-vdW-DF2 single point (113 atoms): 64 s on 16 vCPUs (AMD EPYC).", "vdW-DF2 relaxation (113 atoms): 945 s on 8 vCPUs (AMD EPYC).", "vdW-DF2 single point (113 atoms): 98 s on 16 vCPUs (AMD EPYC).", "optB88-vdW relaxation (113 atoms): 1,337 s on 8 vCPUs (Intel Xeon).", "optB88-vdW single point (113 atoms): 90 s on 16 vCPUs (Intel Xeon)."]}